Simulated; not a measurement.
{"formula": "C12H28N12O2", "space_group": "P-1", "property": "effective masses", "method": {"name": "r²SCAN+rVV10 without spin–orbit coupling or phonons, as the bare bands' conductivity masses, averaged over each edge's carriers at 300 K", "program": "The DFT code and BoltzTraP2 26.3.1"}, "notes": ["A carrier's mass is the harmonic mean over directions.", "The distance to the next band is the least at one k-point, among the states within 0.1 eV of the edge.", "A density-of-states mass gives the effective density of states at 300 K, and can lie under the conductivity mass where a band isn't parabolic.", "Values are capped at 50 mₑ. A heavier mass is only rough, and the interpolation's noise can make it far too light.", "Coordinates of k are in the reciprocal axes of the conventional cell.", "The remaining notes are on the crystal's structure and ground state.", "In a crystal of molecules, the gap in r²SCAN+rVV10 was typically 35 to 45% narrower than by G₀W₀ in our tests."], "caution": "Some of these results are doubtful; see the notes after them.", "structure": {"cell": {"a": 5.386, "b": 8.203, "c": 10.197, "alpha": 78.97, "beta": 85.45, "gamma": 80.03}, "sites": [["C", "2i", 0.0178, 0.2781, 0.0683], ["C", "2i", 0.1178, 0.8645, 0.6637], ["C", "2i", 0.147, 0.3164, 0.1822], ["C", "2i", 0.1886, 0.2685, 0.4239], ["C", "2i", 0.1924, 0.5616, 0.6704], ["C", "2i", 0.4569, 0.8904, 0.1617], ["H", "2i", 0.0109, 0.1429, 0.0811], ["H", "2i", 0.0261, 0.027, 0.3269], ["H", "2i", 0.085, 0.2566, 0.5204], ["H", "2i", 0.0976, 0.4525, 0.6804], ["H", "2i", 0.14, 0.3108, 0.9789], ["H", "2i", 0.1773, 0.4469, 0.1638], ["H", "2i", 0.2102, 0.8785, 0.5642], ["H", "2i", 0.2555, 0.8472, 0.7392], ["H", "2i", 0.279, 0.3801, 0.4061], ["H", "2i", 0.288, 0.5866, 0.5722], ["H", "2i", 0.2977, 0.6683, 0.0165], ["H", "2i", 0.3217, 0.5452, 0.7499], ["H", "2i", 0.327, 0.1561, 0.4184], ["H", "2i", 0.3297, 0.2348, 0.1923], ["O", "2i", 0.2276, 0.6279, 0.9444], ["N", "2i", 0.0052, 0.2886, 0.3171], ["N", "2i", 0.2992, 0.6915, 0.2844], ["N", "2i", 0.3359, 0.7612, 0.1577], ["N", "2i", 0.3954, 0.7752, 0.3628], ["N", "2i", 0.4671, 0.9925, 0.9435], ["N", "2i", 0.4963, 0.9004, 0.2881]], "relaxed_in": "r²SCAN+rVV10", "starting_structure": "a measured one from the Crystallography Open Database"}, "values": {"electron_mass_mₑ": 21, "electron_masses_by_direction_mₑ": {"at 2° from a": 7.9, "at 4° from the normal to the ab plane": "over 50", "at 9° from b": "over 50"}, "electron_density_of_states_mass_mₑ": 12, "effective_density_of_conduction_states_at_300_K_per_cm3": 1e+21, "conduction_bottom_at": "zone-boundary point k = (0, 0.5, 0.5)", "distance_to_the_next_conduction_band_eV": 2.51, "hole_mass_mₑ": "over 50", "hole_masses_by_direction_mₑ": {"at 9° from [110]": "over 50", "at 27° from [1−10]": "over 50", "at 12° from c": "over 50"}, "hole_density_of_states_mass_mₑ": 26, "effective_density_of_valence_states_at_300_K_per_cm3": 3.3e+21, "valence_top_at": "zone-boundary point k = (0, 0.5, 0)", "distance_to_the_next_valence_band_eV": 0.37}, "ground_state": {"method": "r²SCAN+rVV10", "program": "dft", "energy_above_hull_meV_per_atom": 260, "magnetic_order": "none"}, "notes_on_the_results": {"notes": ["Electrons, whose edge lies at the zone-boundary point k = (0, 0.5, 0.5): 7.86 mₑ at 2° from a, 120 at 4° from the normal to the ab plane and 180 at 9° from b, with a harmonic mean of 21.3. Their density-of-states mass, with all bands and valleys, is 11.9 mₑ. At the edge's own wavevector, the next band lies 2.58 eV higher. Among the states within 0.1 eV of the edge, that vertical distance falls to about 2.51 eV.", "The valence band comes within 0.02 eV of its top at the zone-boundary point k = (0, 0.5, 0.5) too.", "Holes, whose edge lies at the zone-boundary point k = (0, 0.5, 0): 160 mₑ at 9° from [110], 340 at 27° from [1−10] and 490 at 12° from c, with a harmonic mean of 260. Their band comes within 0.02 eV of that edge at the zone-boundary point k = (0, 0.5, 0.5), where the gap counts as direct. Their density-of-states mass, with all bands and valleys, is 25.7 mₑ. At the edge's own wavevector, the next band lies 0.43 eV lower. Among the states within 0.1 eV of the edge, that vertical distance falls to about 0.37 eV.", "HSE06 puts the valence top at zone-boundary point k = (0.5, 0, 0), so the holes' masses may differ from these.", "The remaining notes are on the crystal's structure and ground state.", "Its volume ends 6% smaller than in the measured structure from which it began. The calculation leaves out thermal and zero-point expansion."], "on_the_method": {"known_error": "We have no test on crystals of molecules or on bands as narrow as its electrons' and holes', whose masses depend strongly on the functional, and whose real carriers often hop as small polarons."}}, "run_times": {"this_property": ["r²SCAN+rVV10 single point with band energies, 5 runs (54 atoms, 24 k-points): from 6 s (bands at 1 k-point) to 37 s (bands at 320 k-points) on 16 vCPUs (AMD EPYC), summing to 1.7 min.", "BoltzTraP2, band interpolation and Boltzmann transport (54 atoms, 4 bands, 100 irreducible k-points): 3 s on 4 vCPUs (AMD EPYC).", "Together these used 28 vCPU-minutes."]}}